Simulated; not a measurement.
{"formula": "Al4TiO8", "space_group": "C2/m", "property": "point defect", "of": {"defect": "Al vacancy", "site": ["Al", "4i", 0.4631, 0, 0.2892]}, "method": {"name": "HSE06 supercell at one k-point, with the atoms held where r²SCAN left them after a search in PBEsol, and corrected for its size", "program": "VASP 6.6.1, with our DFT code for the band gap and the permittivities, and pydefect 0.10.1 for the correction", "known_error": "This sort of defect wasn't checked systematically, but donors' levels deeper than 0.1 eV were 0.3 eV from measured ones on average, and anion vacancies' 0.5 eV; it binds localised holes less deeply than our study in r²SCAN, by up to 2 eV in the widest gaps."}, "notes": ["VASP then ran HSE06 on six of the defect's structures and on the perfect cell, with the atoms held. Those are the states that were stable in r²SCAN or might become so, and the hybrid hasn't tested any other charge. The valence-band top is the perfect cell's highest level, moved by r²SCAN's step from its k-point to the true top, and the gap of 4.2 eV is HSE06's by our DFT code.", "Only the nearest neighbours are listed, so longer bonds may be left out.", "In such a compound of Ti, HSE06's gap may be too wide as well as too narrow, and the levels' depths err with it.", "The remaining notes are on the crystal's structure and ground state.", "The gap in r²SCAN is typically 20 to 30% too narrow, by our tests."], "caution": "Some of these results are doubtful; see the notes after them.", "values": {"host_band_gap_eV": 4.17, "stable_charges": null, "transition_levels": [{"charges": "+3/+1", "above_valence_band_eV": null, "below_conduction_band_eV": null}, {"charges": "+1/-2", "above_valence_band_eV": null, "below_conduction_band_eV": null}, {"charges": "-2/-3", "above_valence_band_eV": 1.41, "below_conduction_band_eV": 2.76}]}, "structure": {"cell": {"a": 11.724, "b": 2.935, "c": 9.248, "beta": 123.82}, "sites": [["Al", "4i", 0.238, 0, 0.6323], ["Al", "4i", 0.4631, 0, 0.2892], ["Ti", "2a", 0, 0, 0], ["O", "4i", 0.1047, 0, 0.6846], ["O", "4i", 0.1702, 0, 0.2259], ["O", "4i", 0.3564, 0, 0.5435], ["O", "4i", 0.439, 0, 0.0834]], "relaxed_in": "r²SCAN", "starting_structure": "a calculated one, made by putting other elements into a structure from the Materials Project or the Crystallography Open Database and relaxing it with the learned potential PET-OMat"}, "ground_state": {"method": "r²SCAN", "program": "our DFT code", "energy_above_hull_meV_per_atom": 21, "magnetic_order": "none"}, "notes_on_the_results": {"notes": ["Charges from +3 to −3 were calculated, in a supercell of 104 atoms whose images lie 11.0 Å apart. There, at one mean-value k-point, away from Γ, VASP relaxed 54 defect structures with PBEsol, and then, with r²SCAN, the best at each charge that the defect held. A relaxation stops, often at its first step in the second functional, once it is predicted to gain under 4 meV more in the first or 8 meV in the second, and that gain is counted. One that runs out of steps may have up to 50 meV left. The size correction (after Kumagai and Oba) uses a static permittivity of 8 to 43 by axis. Of two sites it is on the one that is lowest at a charge of −3, by 1.42 eV in PBEsol. Its other charges were started only there, and on another site its levels may differ.", "As the Fermi level rises through the gap, the defect's charge seems to go from +3 to +1, then −2, then −3. (+3/+1) isn't settled: at a charge of +2, its electron might trap itself in so polar a crystal, and no distortion that would trap it was calculated. Whatever that state's energy, the charges +3 and +1 cross 1.18 eV above the valence-band top and 2.99 eV below the conduction-band bottom. The charge of +1 may not be stable at all, since the state at a charge of +2 may lie lower. (+1/−2) isn't settled: at a charge of −1, a further hole may well be held like the one before it, but this method can't show by how much. Whatever that state's energy, the charges 0 and −2 cross 0.99 eV above the valence-band top and 3.18 eV below the conduction-band bottom. The charge of +1 may not be stable at all, since the state at a charge of −1 may lie lower. (−2/−3) lies 1.41 eV above the valence-band top and 2.76 eV below the conduction-band bottom.", "Counting from the valence-band top, the study from r²SCAN's energies, in the same gap, has (+3/−2) unsettled at 1.06 eV; (−2/−3) at 2.06 eV. That study's energy at a charge of −2 isn't plain r²SCAN's, whose self-interaction tends to spread a carrier. The trapped hole's energy is taken from its orbital, as calculated in the same structure without that carrier. Not all of that study's levels are settled.", "At a charge of −3, one Al atom nearby moves 1.7 Å, to lie between two empty sites, and then has 6 O at 1.92 Å. At a charge of −2, with one unpaired electron and 90% of the atoms' spin on two O, one Al atom nearby moves 1.7 Å, to lie between two empty sites, and then has 6 O at 1.85 to 1.94 Å. At a charge of +1, one O atom nearby moves 1.6 Å, into the empty site, and then has 2 O at 1.48 Å. At a charge of +3, one O atom nearby moves 1.9 Å, into the empty site, and then has 2 O at 1.45 to 1.48 Å, and 5 atoms have between them formed 3 O–O bonds of 1.45 to 1.53 Å.", "At a charge of +1, HSE06 leaves a force of 1.1 eV/Å, net of any in the perfect cell, on an atom, so that state might gain up to some tenths of an eV by relaxing. With self-interaction taken out, the study in r²SCAN traps a hole 2.06 eV from the valence-band top, at a charge of −2. Methods can differ by half an eV or more on such a carrier, even on one structure.", "At a charge of −1 at least one starting structure didn't settle, or rearranged the whole cell, and is left out. At a charge of −1 or above, the vacancy's holes can bond the anions around it in many ways. So further starting structures brought those anions together, or moved one towards the empty site. The most promising new structures, if any, were also relaxed in r²SCAN, and count where it finds them clearly lower. A still lower one isn't ruled out.", "These further numbers aren't settled. By HSE06's own states, at +3, +1, 0, −1, −2 and −3, (−1/−2) lies 0.12 eV inside the valence band, and (+1/−2) lies 1.29 eV above the valence-band top."]}, "run_times": {"this_property": ["Our DFT code, r²SCAN single point (13 atoms, 80 k-points): 6 s on 4 vCPUs (Intel Xeon 6975P-C).", "Our DFT code, HSE06 single point with band energies (13 atoms, 108 k-points, bands at 3 k-points): 63 s on 16 vCPUs (AMD EPYC).", "Our DFT code, r²SCAN single point with band energies (13 atoms, 144 k-points, bands at 4 k-points): 9 s on 4 vCPUs (AMD EPYC).", "Our DFT code, r²SCAN DFPT Γ-point phonons, permittivity and Born charges with their ground state (13 atoms, 108 k-points, further k-points of its own for the field's response): 40 s on 4 vCPUs (Intel Xeon 6975P-C).", "pydefect, finite-size charge corrections, 68 runs: 2 to 9 s each on 4 vCPUs, summing to 3.6 min.", "Its runs, timed or not, include those on the perfect crystal, and the semilocal search for the defect's structures."]}}